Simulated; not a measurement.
{"formula": "Cu6TaVS8", "space_group": "P-4m2", "property": "Seebeck coefficient against doping and temperature", "of": {"carriers": "holes"}, "method": {"name": "Boltzmann equation at a constant relaxation time, on r²SCAN's bands with spin–orbit coupling", "program": "The DFT code and BoltzTraP2 26.3.1", "known_error": "In our only tests with gaps over 1 eV in r²SCAN, on three oxides and TiCoSb, whose gaps reach 2.2 eV, it fell short of all 14 measured coefficients, typically by a third."}, "notes": ["BoltzTraP2 interpolated the bands from 95 k-points that symmetry leaves distinct, and misses further points near the edges by about 2 meV.", "Each mass is that of one parabolic band with as many holes and the same conductivity or Seebeck coefficient. Those are of the holes alone, and count the undoped crystal's own among them.", "The values without an axis are for grains of all orientations side by side.", "While one sign of carrier conducts, the coefficient depends on how the relaxation time changes with energy, and not on its length. The second set of values has scattering in proportion to the density of states, which in doped crystals missed measurements by more, nearly always falling short, and sometimes had the wrong sign.", "The highest power factor is sought among the dopings of 10¹⁷ to 10²¹ per cm³ that give the coefficient the carriers' own sign, and leave the Fermi level within 0.5 eV of the gap.", "Doping only moves the Fermi level in the static crystal's bands, which is crude at 10²¹ per cm³. Phonon drag and polarons are left out, and whether the crystal can be so doped or so heated isn't calculated.", "The remaining notes are on the crystal's structure and ground state.", "r²SCAN puts Cu's and Ag's filled d levels too high, so such a compound's gap is typically 0.6 to 1.1 eV too narrow, and can close."], "caution": "Some of these results are doubtful; see the notes after them.", "structure": {"cell": {"a": 7.685, "c": 5.438}, "sites": [["Cu", "1a", 0, 0, 0], ["Cu", "1b", 0.5, 0.5, 0], ["Cu", "4i", 0.2461, 0.2461, 0.5], ["Ta", "1c", 0.5, 0.5, 0.5], ["V", "1d", 0, 0, 0.5], ["S", "4j", 0.2336, 0, 0.2647], ["S", "4k", 0.2546, 0.5, 0.2562]], "relaxed_in": "r²SCAN", "starting_structure": "a calculated one from the Materials Project"}, "values": {"net_doping_per_cm3": [1e+18, 1e+19, 1e+20, 1e+21], "seebeck_coefficient_microvolt_per_K": {"300 K": [571, 377, 206, 76], "600 K": [691, 493, 300, 124], "900 K": [728, 542, 346, 156]}, "seebeck_coefficient_with_scattering_by_density_of_states_microvolt_per_K": {"300 K": [445, 254, 111, 32], "600 K": [588, 391, 207, 68], "900 K": [650, 462, 269, 98]}, "seebeck_coefficient_by_axis_microvolt_per_K": {"a": {"300 K": [573, 379, 208, 76], "600 K": [691, 493, 299, 122], "900 K": [728, 541, 344, 153]}, "c": {"300 K": [567, 374, 204, 77], "600 K": [691, 494, 300, 128], "900 K": [728, 545, 349, 161]}}, "conductivity_over_relaxation_time_1e18_per_ohm_m_s": {"300 K": [0.027, 0.26, 2.6, 24], "600 K": [0.024, 0.24, 2.4, 22], "900 K": [0.021, 0.2, 2.0, 18]}, "conductivity_over_relaxation_time_by_axis_1e18_per_ohm_m_s": {"a": {"300 K": [0.026, 0.26, 2.5, 24], "600 K": [0.024, 0.24, 2.3, 21], "900 K": [0.02, 0.2, 1.9, 17]}, "c": {"300 K": [0.028, 0.28, 2.8, 25], "600 K": [0.026, 0.26, 2.5, 23], "900 K": [0.022, 0.22, 2.1, 19]}}, "undoped_seebeck_coefficient_microvolt_per_K": {"600 K": 666, "900 K": 554}, "undoped_seebeck_coefficient_with_scattering_by_density_of_states_microvolt_per_K": {"600 K": 720, "900 K": 559}, "undoped_seebeck_coefficient_by_axis_microvolt_per_K": {"a": {"600 K": 713, "900 K": 588}, "c": {"600 K": 584, "900 K": 495}}, "undoped_conductivity_over_relaxation_time_1e18_per_ohm_m_s": {"600 K": 3.3e-05, "900 K": 0.0041}, "undoped_conductivity_over_relaxation_time_by_axis_1e18_per_ohm_m_s": {"a": {"600 K": 3.2e-05, "900 K": 0.0039}, "c": {"600 K": 3.6e-05, "900 K": 0.0046}}, "undoped_carriers_of_each_sign_per_cm3": {"600 K": 1100000000000000.0, "900 K": 1.6e+17}, "fermi_level_below_the_valence_band_top_eV": {"300 K": [-0.09, -0.03, 0.04, 0.17], "600 K": [-0.26, -0.14, -0.02, 0.15], "900 K": [-0.46, -0.28, -0.1, 0.11]}, "conductivity_mass_in_electron_masses": {"300 K": [1.1, 1.1, 1.1, 1.2], "600 K": [1.2, 1.2, 1.2, 1.3], "900 K": [1.4, 1.4, 1.4, 1.6]}, "seebeck_mass_in_electron_masses": {"300 K": [1.8, 1.9, 2.2, 2.6], "600 K": [2.3, 2.3, 2.4, 2.4], "900 K": [2.3, 2.3, 2.3, 2.2]}, "highest_power_factor_over_relaxation_time_1e10_W_per_m_K2_s": {"300 K": 15, "600 K": 35, "900 K": 44}, "doping_at_that_power_factor_per_cm3": {"300 K": 5e+20, "600 K": 6e+20, "900 K": 7e+20}, "seebeck_coefficient_at_that_power_factor_microvolt_per_K": {"300 K": 107, "600 K": 157, "900 K": 180}, "gap_of_these_bands_eV": 1.27}, "ground_state": {"method": "r²SCAN", "program": "dft", "energy_above_hull_meV_per_atom": 0, "magnetic_order": "none"}, "notes_on_the_results": {"notes": ["The undoped crystal's own electrons and holes change the coefficient by 10 μV/K or more up to 10¹⁸ per cm³ at 900 K, and the second set's often at heavier doping and lower temperature too. Those values hang on the gap, and on giving electrons and holes the same relaxation time. r²SCAN usually makes a gap too narrow. HSE06 gives these bands a gap of 2.14 eV.", "The bands have a gap of 1.27 eV, against a gap of 1.30 eV without spin–orbit coupling.", "Within 0.3 eV of their top, the valence bands have maxima at Z (one valley), at Z (one valley, shared by 2 bands, 0.05 eV lower) and at A (one valley, 0.20 eV lower). Valleys with a barrier of under 15 meV between them count as one.", "The undoped values hang on the gap, and the coefficient above all on the assumption that electrons and holes have the same relaxation time. At 600 K they hold only for a perfect crystal, since a real one's defects can outnumber so few carriers. At 600 K the coefficient can be tens of μV/K off, since the sums count no state over 18 kT from the Fermi level. At 300 K the gap is too wide for the sums to give them."]}, "run_times": {"this_property": ["r²SCAN+SOC single point with band energies, 2 runs (16 atoms, 45 k-points): 27 s (bands at 24 k-points) and 67 s (bands at 111 k-points) on 16 vCPUs (AMD EPYC).", "BoltzTraP2, band interpolation and Boltzmann transport (16 atoms, 28 bands, 95 irreducible k-points): 5 s on 4 vCPUs (Intel Xeon).", "BoltzTraP2, band interpolation and search for valleys (16 atoms, 28 bands, 95 irreducible k-points): 2 s on 4 vCPUs (Intel Xeon).", "Together these used 26 vCPU-minutes."]}}